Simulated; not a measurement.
{"formula": "ScZr2AuN", "space_group": "P4/mmm", "property": "plasma frequency and Fermi velocity", "method": {"name": "r²SCAN", "program": "The DFT code and BoltzTraP2 26.3.1", "known_error": "In our tests on 28 metals, its plasma frequencies missed the measured ones by 13% in the median and were mostly too high, most of all in the magnets Fe and FeSn, at 1.7 and 2.6 times the measured."}, "notes": ["BoltzTraP2 interpolated the bands from 231 irreducible k-points. The sums over the Fermi surface are at 300 K, without spin–orbit coupling. The plasma frequency is Drude's, unscreened. All electrons are taken to have one mean free path λ, which isn't calculated. Correlations that make electrons heavier are left out."], "values": {"plasma_frequency_eV": 3.19, "rms_fermi_velocity_1e5_m_per_s": 4.7, "resistivity_times_mean_free_path_1e-16_ohm_m2": 23.9, "lowest_plasma_frequency_eV": 2.34, "highest_plasma_frequency_eV": 3.54, "resistivity_times_mean_free_path_along_best_axis_1e-16_ohm_m2": 19.8, "resistivity_times_mean_free_path_along_worst_axis_1e-16_ohm_m2": 40.9}, "structure": {"cell": {"a": 4.438, "c": 4.38}, "sites": [["Sc", "1a", 0, 0, 0], ["Zr", "2e", 0, 0.5, 0.5], ["Au", "1c", 0.5, 0.5, 0], ["N", "1b", 0, 0, 0.5]], "relaxed_in": "r²SCAN", "starting_structure": "a calculated one from the Alexandria database"}, "ground_state": {"method": "r²SCAN", "program": "dft", "energy_above_hull_meV_per_atom": 42, "magnetic_order": "none"}, "notes_on_the_results": {"notes": ["The plasma frequency is 3.54 eV in the ab plane and 2.34 along c, with a root mean square of 3.19. On their own k-mesh, these sums have 0.30 states per eV and atom at the Fermi level.", "The resistivity times λ is 19.8 × 10⁻¹⁶ Ω m² in the ab plane and 40.9 along c, with a harmonic mean of 23.9."]}, "run_times": {"this_property": ["r²SCAN single point with band energies, 3 runs (5 atoms, 490 k-points): from 18 s (bands at 231 k-points) to 30 s (bands at 320 k-points) on 4 vCPUs (Intel Xeon), summing to 67 s.", "BoltzTraP2, band interpolation and Boltzmann transport, 2 runs (5 atoms, 5 bands): 6 s (100 irreducible k-points) and 6 s (231 irreducible k-points) on 4 vCPUs (Intel Xeon).", "Together these used 5.3 vCPU-minutes."]}}